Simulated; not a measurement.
{"formula": "RbV3O8", "space_group": "P2_1/m", "property": "spin–orbit splittings at the band edges", "method": {"name": "r²SCAN with spin–orbit coupling", "program": "dft", "known_error": "In our tests on 11 semiconductors with no atom heavier than tellurium, r²SCAN's split-off energies were typically 5% under the measured ones (in Carrier and Wei, arXiv:cond-mat/0403409), while its gaps are usually too narrow, and its spin splittings have had only one test against measurement (Sakano et al., arXiv:1205.3005)."}, "notes": ["The bands, and so the gap, were made self-consistent with spin–orbit coupling, with no atom moved.", "The crystal has an inversion, which with time reversal keeps every level twofold, so no band's spins are split.", "Coordinates of k are in the reciprocal axes of the conventional cell.", "The remaining notes are on the crystal's structure and ground state.", "In our tests on thirteen oxides of pentavalent V, the gap in r²SCAN was from 13% narrower than the measured one to 30% wider, and more often wider."], "caution": "The crystal's structure or ground state is in some doubt; see the notes after the results.", "values": {"r²SCAN_gap_without_the_coupling_eV": 2.31, "r²SCAN_gap_with_the_coupling_eV": 2.31, "valence_top_at": "Γ", "conduction_bottom_at": "zone-boundary point k = (0.5, 0, −0.5)", "valence_spin_splitting_meV": 0, "valence_spin_splitting_coefficient_α_eV_Å": 0, "conduction_spin_splitting_meV": 0, "conduction_spin_splitting_coefficient_α_eV_Å": 0}, "structure": {"cell": {"a": 5.01, "b": 8.426, "c": 7.934, "beta": 97.01}, "sites": [["Rb", "2e", 0.0571, 0.25, 0.4391], ["V", "2e", 0.0768, 0.25, 0.9296], ["V", "4f", 0.4386, 0.5548, 0.1814], ["O", "2e", 0.4189, 0.25, 0.749], ["O", "2e", 0.8871, 0.25, 0.0759], ["O", "4f", 0.1138, 0.6006, 0.2237], ["O", "4f", 0.3186, 0.088, 0.9949], ["O", "4f", 0.435, 0.5627, 0.6729]], "relaxed_in": "r²SCAN", "starting_structure": "a calculated one from the Materials Project"}, "ground_state": {"method": "r²SCAN", "program": "dft", "energy_above_hull_meV_per_atom": 0, "magnetic_order": "none"}, "notes_on_the_results": {"notes": ["Without the coupling, neither edge is a threefold level that lies clear of the other bands, so no split-off energy is given.", "The remaining notes are on the crystal's structure and ground state.", "Learned potentials relaxed some other structures of this formula and put them higher, and DFT didn't calculate them, so one may still be lower."]}, "run_times": {"this_property": ["r²SCAN+SOC single point with band energies (24 atoms, 36 k-points, with a search for the band edges over many further k-points): 29 s on 16 vCPUs (AMD EPYC)."]}}